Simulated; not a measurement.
{"formula": "Li2AlVO4", "space_group": "P-1", "property": "electric field gradients and quadrupole couplings", "method": {"name": "r²SCAN+U (U = 1 eV on V)", "program": "dft", "known_error": "In our tests on 74 crystals, none a known magnet or with a U, 83 quadrupole couplings lay typically 10% from the measured ones, but small ones can be far off, and in four salts with nearly degenerate d orbitals Fe's Mössbauer splittings were mostly 1.6 to 3 times too large."}, "notes": ["The gradients are for atoms at rest. Vzz is the tensor's principal value of largest size. A coupling is the size of eQVzz/h, for the isotope's tabulated quadrupole moment Q (Stone, IAEA, INDC(NDS)-0833, 2021). A site's number counts its element's sites in the structure's order.", "The gradients are those of the magnetic state, whose order, uneven filling of the orbitals or slight distortion can give a site a gradient or an asymmetry that the structure's symmetry forbids. Where it makes a site's atoms differ, the largest is given. An NQR line leaves out the hyperfine field of that order, which would split it.", "The remaining notes are on the crystal's structure and ground state.", "In our tests on oxides, the gap in r²SCAN with a U missed measured ones by 0.5 eV on average, and was about as often too wide as too narrow.", "r²SCAN+U can choose the wrong magnetic order, or give one to a crystal that really has none."], "caution": "Some of these results are doubtful; see the notes after them.", "values": {"sites": {"Li1": {"Vzz_1e21_V_per_m2": 0.041, "asymmetry": 0.46, "isotope": "7Li", "quadrupole_coupling_size_MHz": 0.04, "highest_NQR_line_MHz": 0.021}, "Li2": {"Vzz_1e21_V_per_m2": -0.086, "asymmetry": 0.68, "isotope": "7Li", "quadrupole_coupling_size_MHz": 0.084, "highest_NQR_line_MHz": 0.045}, "Li3": {"Vzz_1e21_V_per_m2": 0.046, "asymmetry": 0.56, "isotope": "7Li", "quadrupole_coupling_size_MHz": 0.044, "highest_NQR_line_MHz": 0.023}, "Al1": {"Vzz_1e21_V_per_m2": -0.73, "asymmetry": 0.85, "Vzz_axis": "at 40° to its shortest bond (to O)", "isotope": "27Al", "quadrupole_coupling_size_MHz": 2.57, "highest_NQR_line_MHz": 0.697}, "Al2": {"Vzz_1e21_V_per_m2": -0.5, "asymmetry": 0.83, "Vzz_axis": "at 23° to its shortest bond (to O)", "isotope": "27Al", "quadrupole_coupling_size_MHz": 1.77, "highest_NQR_line_MHz": 0.482}, "V1": {"Vzz_1e21_V_per_m2": -7.87, "asymmetry": 0.37, "isotope": "51V", "quadrupole_coupling_size_MHz": 9.9, "highest_NQR_line_MHz": 2.09}, "V2": {"Vzz_1e21_V_per_m2": 8.17, "asymmetry": 0.61, "isotope": "51V", "quadrupole_coupling_size_MHz": 10.3, "highest_NQR_line_MHz": 2.12}, "O1": {"Vzz_1e21_V_per_m2": -0.84, "asymmetry": 0.24, "isotope": "17O", "quadrupole_coupling_size_MHz": 0.522, "highest_NQR_line_MHz": 0.155}, "O2": {"Vzz_1e21_V_per_m2": -1.18, "asymmetry": 0.03, "isotope": "17O", "quadrupole_coupling_size_MHz": 0.73, "highest_NQR_line_MHz": 0.219}, "O3": {"Vzz_1e21_V_per_m2": -1.45, "asymmetry": 0.16, "isotope": "17O", "quadrupole_coupling_size_MHz": 0.896, "highest_NQR_line_MHz": 0.268}, "O4": {"Vzz_1e21_V_per_m2": -0.9, "asymmetry": 0.88, "isotope": "17O", "quadrupole_coupling_size_MHz": 0.555, "highest_NQR_line_MHz": 0.15}, "O5": {"Vzz_1e21_V_per_m2": -0.7, "asymmetry": 0.43, "isotope": "17O", "quadrupole_coupling_size_MHz": 0.431, "highest_NQR_line_MHz": 0.125}, "O6": {"Vzz_1e21_V_per_m2": -0.22, "asymmetry": 0.89, "isotope": "17O", "quadrupole_coupling_size_MHz": 0.134, "highest_NQR_line_MHz": 0.036}}}, "structure": {"cell": {"a": 5.025, "b": 5.803, "c": 7.549, "alpha": 79.53, "beta": 71.53, "gamma": 89.58}, "sites": [["Li", "2i", 0.4964, 0.2367, 0.007], ["Li", "2i", 0.4988, 0.5984, 0.6663], ["Li", "2i", 0.5012, 0.0805, 0.6679], ["Al", "1a", 0, 0, 0], ["Al", "2i", 0.0035, 0.8405, 0.6672], ["V", "1c", 0, 0.5, 0], ["V", "2i", 0.0012, 0.6633, 0.3354], ["O", "2i", 0.215, 0.1155, 0.5028], ["O", "2i", 0.2178, 0.9633, 0.1689], ["O", "2i", 0.2207, 0.8051, 0.8358], ["O", "2i", 0.2216, 0.2794, 0.8447], ["O", "2i", 0.222, 0.4392, 0.1803], ["O", "2i", 0.2295, 0.636, 0.5116]], "relaxed_in": "r²SCAN+U (U = 1 eV on V)", "starting_structure": "a calculated one from the Materials Project"}, "ground_state": {"method": "r²SCAN+U", "program": "dft", "energy_above_hull_meV_per_atom": 19, "magnetic_order": "antiferromagnetic"}, "notes_on_the_results": {"notes": ["By Löwdin's projections, Al1's p orbital along the axis of Vzz holds 0.44 electrons, and the two across it 0.46 each on average; Al2's p orbital along the axis of Vzz holds 0.45 electrons, and the two across it 0.46 each on average. These counts move charge from anions to cations, so they compare only between sites with like neighbours, and to about 0.03 electron. In our tests an imbalance of under 0.2 electron followed the gradient poorly.", "Where the asymmetry is near 1, Vzz's sign and axis say little.", "The remaining notes are on the crystal's structure and ground state.", "The electrons with a U may settle in several states, and this is the lowest that a search found in this cell."]}, "run_times": {"this_property": ["r²SCAN+U single point with electric field gradients (48 atoms, 120 k-points, spin-polarised): 2.2 min on 16 vCPUs (Intel Xeon).", "r²SCAN+U single point (48 atoms, 120 k-points, spin-polarised): 2.6 min on 16 vCPUs (Intel Xeon).", "Together these used 78 vCPU-minutes."]}}